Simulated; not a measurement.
{"formula": "Ba4TiP4", "space_group": "P-43n", "property": "relaxed structure and formation energy", "method": {"name": "r²SCAN+rVV10", "program": "dft", "known_error": "On compounds with a large volume per atom in our tests, it missed measured formation enthalpies by 0.06 eV per atom and volumes by 1.7% on average. Its competing phases and elements may have used any of our builds. Put on one zero, their energies agreed within 0.13 meV per atom in nine of ten, but about one magnetic run in fifty ended in another state."}, "notes": ["A learned potential took the relaxation's first steps, and DFT finished it. No distortion of lower symmetry was looked for, except any that an order of spins or orbitals brings, so the crystal may be unstable against one.", "The hull is built from a list of measured and predicted phases of these elements, in the same method. Most of those were relaxed by a learned potential and then loosely by DFT, which in a few left the potential's cell as it was.", "In our tests the cohesive energies of 22 transition metals missed by 0.4 eV per atom on average, and a compound carries its elements' errors in proportion.", "A label such as Ba1 counts that element's sites, in the structure's order.", "Our list of phases has no other structure of this formula, so none was compared.", "The gap in r²SCAN+rVV10 is typically 20 to 30% too narrow, by our tests."], "structure": {"cell": {"a": 13.169}, "sites": [["Ba", "8e", 0.1493, 0.1493, 0.1493], ["Ba", "24i", 0.0911, 0.3508, 0.8634], ["Ti", "2a", 0, 0, 0], ["Ti", "6c", 0.25, 0.5, 0], ["P", "8e", 0.3952, 0.3952, 0.3952], ["P", "24i", 0.1039, 0.3501, 0.6109]], "relaxed_in": "r²SCAN+rVV10", "before_relaxation": {"source": "a measured one from the Crystallography Open Database", "space_group": "P-43n", "cell": {"a": 13.166}, "sites": [["Ba", "8e", 0.1495, 0.1495, 0.1495], ["Ba", "24i", 0.0912, 0.351, 0.8636], ["Ti", "2a", 0, 0, 0], ["Ti", "6c", 0.25, 0.5, 0], ["P", "8e", 0.3945, 0.3945, 0.3945], ["P", "24i", 0.1035, 0.3506, 0.6117]]}}, "values": {"formation_energy_eV_per_atom": -1.321, "energy_above_hull_meV_per_atom": 0, "cohesive_energy_eV_per_atom": 4.43, "band_gap_eV": 1.28, "gap_is_direct": true, "least_direct_gap_eV": 1.28, "density_g_per_cm3": 4.19, "volume_Å3_per_atom": 31.72, "magnetic_order": "none", "dimensions_of_bonding": 3, "is_polar": false, "nearest_neighbours_Å": {"Ti–P": 2.39, "Ba–P": 3.25}, "neighbours": {"Ba1": "6 P (3 at 3.29 and 3 at 3.45 Å) and 1 Ti at 3.41 Å [BaP₆ octahedron, angles 69 to 99°]", "Ba2": "6 P at 3.25 to 3.48 Å and 1 Ti at 3.39 Å [BaP₆ octahedron, angles 68 to 103°]", "Ti1": "4 P at 2.39 Å [TiP₄ tetrahedron]", "Ti2": "4 P at 2.40 Å [TiP₄ tetrahedron]", "P1": "1 Ti at 2.39 Å and 6 Ba (3 at 3.27 and 3 at 3.45 Å)", "P2": "1 Ti at 2.40 Å and 6 Ba at 3.25 to 3.48 Å"}, "lowest_mixture_of_other_formulas": [{"formula": "Ba5P4", "space_group": "Cmce", "share_of_atoms": 0.8, "formation_energy_eV_per_atom": -1.291, "structure_is_from": "the Materials Project"}, {"formula": "Ti3P2", "space_group": "Pnma", "share_of_atoms": 0.111, "formation_energy_eV_per_atom": -1.294, "structure_is_by_analogy": true}, {"formula": "TiP", "space_group": "P6_3/mmc", "share_of_atoms": 0.089, "formation_energy_eV_per_atom": -1.333, "structure_is_from": "the Materials Project"}], "energy_above_that_mixture_meV_per_atom": -26}, "measured": ["Measured at an unlisted temperature: a = 13.166 Å (Nuss et al., Zeitschrift für anorganische und allgemeine Chemie 622, 1879, 1996; COD 1536172). The relaxed volume is 0.1% larger. In the measured cell, the relaxed fractional coordinates put every atom within 0.02 Å of its measured place.", "Measured: volume 31.70 Å³/atom (diffraction)."], "notes_on_the_results": {"notes": ["Through its 6 P, each Ba shares a face with 1 Ti, edges with 12 Ba, and corners with 6 Ba (Ba–P–Ba 157 to 165°) and 3 Ti. Through its 4 P, each Ti shares faces with 4 Ba, and corners with 12 Ba.", "The formation energy is relative to bcc Ba, ω-Ti (lower in r²SCAN+rVV10 than its usual form) and black P (measured enthalpies usually start from red P or else from white P, which lies higher).", "The relaxed crystal is itself among the listed phases, one from the Materials Project, and the Materials Project or the COD lists a sample in its space group.", "No moments survive from a start with parallel spins.", "The band gap is direct, at Γ."]}, "run_times": {"relaxation_and_ground_state": ["The learned potential PET-MAD, first guess at the structure, which DFT may not use (72 atoms): 15 s on 4 vCPUs (AMD EPYC).", "r²SCAN+rVV10 single point, 2 runs (72 atoms): 47 s (3×3×3 k-mesh) and 54 s (4 k-points, spin-polarised) on 16 vCPUs (AMD EPYC).", "r²SCAN+rVV10 relaxation (72 atoms, 4 k-points, 4 steps): 23 s on 16 vCPUs (AMD EPYC).", "r²SCAN+rVV10 single point with band energies, 2 runs (72 atoms, 4 k-points): 24 s (bands at 2 k-points) and 39 s (bands at 6 k-points) on 16 vCPUs (AMD EPYC).", "Together these used 51 vCPU-minutes."]}}